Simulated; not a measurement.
{"formula": "SrLaAsS", "space_group": "R3m", "property": "piezoelectric response", "method": {"name": "r²SCAN+rVV10, from the Berry phases and stresses of strained cells, the Born charges and the vibrations at Γ, at 0 K, with the response to a field in r²SCAN", "program": "dft", "known_error": "In our tests of r²SCAN on three crystals like wurtzite, d₃₃ was 2 to 20% from the measured one, and a soft crystal's coefficients, or those whose electrons' and atoms' parts largely cancel, can be much further off."}, "notes": ["The coefficients are the independent ones of one domain, in Voigt's notation, with x along a and y in the plane of a and b. e is for a held strain, and d for a free crystal. Both change sign in the inverted crystal."], "caution": "The crystal's structure or ground state is in some doubt; see the notes after the results.", "structure": {"cell": {"a": 4.339, "c": 21.114}, "sites": [["Sr", "3a", 0, 0, 0], ["La", "3a", 0, 0, 0.4989], ["As", "3a", 0, 0, 0.7552], ["S", "3a", 0, 0, 0.2475]], "relaxed_in": "r²SCAN+rVV10", "starting_structure": "a calculated one from the Alexandria database"}, "values": {"largest_longitudinal_e_C_per_m2": 0.23, "largest_longitudinal_d_pC_per_N": 2.2, "largest_shear_d_pC_per_N": 4.3, "size_of_hydrostatic_d_pC_per_N": 0.0, "largest_longitudinal_g_mV_m_per_N": 12.0, "largest_thickness_coupling_k2_percent": 0.2, "largest_shear_thickness_coupling_k2_percent": 0.5, "largest_clamped_film_e31f_C_per_m2": 0.18, "largest_harvesting_figure_GPa": 0.19, "e_C_per_m2": {"e15": -0.17, "e22": 0.15, "e31": 0.01, "e33": -0.02}, "d_pC_per_N": {"d15": -3.1, "d22": 1.5, "d31": 0.2, "d33": -0.3}, "elastic_constants_GPa": {"C11": 110, "C12": 32.2, "C13": 38.9, "C33": 91.3, "C44": 45.2, "C14": 11.4}}, "ground_state": {"method": "r²SCAN+rVV10", "program": "dft", "energy_above_hull_meV_per_atom": 75, "magnetic_order": "none"}, "notes_on_the_results": {"notes": ["The longitudinal e is largest in size along (x, y, z) = (0.00, −0.91, 0.41), at −0.23 C/m². Of that, +0.13 comes from the electrons with the atoms held, and −0.36 from the atoms' shifts, to which the vibration at 145 cm⁻¹ (70% As, 15% Sr and 13% La, by kinetic energy) gives −0.34.", "A plate's most nearly longitudinal thickness vibration has a coupling k² of up to 0.2%, with the plate's normal along (x, y, z) = (0.00, −0.93, 0.36). Along it, the static permittivity with the cell held is 20.4, and the stiffness against stretching is 128 GPa. A shear thickness vibration's k² is up to 0.5%, with the normal along a. Its motion is along (x, y, z) = (0.00, 0.61, 0.79), with an e of 0.23 C/m² in size and a stiffness at zero field of 54.0 GPa. The static permittivity along that normal is 21.1.", "In a film that its substrate holds in the plane, the transverse coefficient e₃₁,f, which is the charge on its faces for a stretch in the plane, is up to 0.18 C/m² in size, with the film's normal along (x, y, z) = (0.00, −0.90, 0.43). With that normal, e₃₁,f is +0.18 C/m² for a stretch along (x, y, z) = (1.00, 0.00, 0.00), against +0.13 for one across that. Of the +0.18, −0.09 comes from the electrons with the atoms held, and +0.27 from the atoms' shifts, to which the vibration at 145 cm⁻¹ (70% As, 15% Sr and 13% La, by kinetic energy) gives +0.23. The harvesting figure e₃₁,f²/ε is up to 0.19 GPa, with the normal along (x, y, z) = (0.00, 0.64, 0.77), where e₃₁,f is 0.17 C/m² in size and the film's relative permittivity is 17.8.", "In size, the largest longitudinal d is 2.2 pC/N, along (x, y, z) = (0.00, −0.92, 0.40). The largest voltage coefficient g of a plate with electrodes on its faces, which is d over the free crystal's permittivity, both along its normal, is 12.0 mV m/N, along (x, y, z) = (0.00, −0.89, 0.46). The largest shear coefficient of any cut is 4.3 pC/N in size, with the field along a, and the shear in a plane that contains the field. The hydrostatic coefficient, which is the polarisation that an equal pressure on all sides gives, is 0.0 pC/N in size. For a field along the polar axis, in whichever sense gives the larger result, the least of the three principal strain coefficients is −0.2 pC/N. That is no further from zero than its error of 0.8 pC/N, so its sign isn't settled.", "The remaining notes are on the crystal's structure and ground state.", "At its size, the gap in r²SCAN+rVV10 is typically 20 to 40% too narrow, by our tests, and can be under half the real one."]}, "run_times": {"this_property": ["r²SCAN+rVV10 finite-difference Γ-point phonons with their ground state (4 atoms, 196 k-points): 13 s on 16 vCPUs (AMD EPYC).", "r²SCAN DFPT permittivity and Born charges with their ground state (4 atoms, 196 k-points, further k-points of its own for the field's response): 26 s on 4 vCPUs (AMD EPYC).", "r²SCAN+rVV10 single point with Berry-phase polarisation, 5 runs (4 atoms, 8×8×8 k-mesh): 16 to 30 s each on 4 vCPUs (Intel Xeon), summing to 2.2 min.", "Together these used 14 vCPU-minutes."]}}